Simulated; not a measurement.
{"formula": "BaAu2InS4", "space_group": "I222", "property": "plasma frequency and Fermi velocity", "method": {"name": "r²SCAN+rVV10", "program": "The DFT code and BoltzTraP2 26.3.1", "known_error": "In our tests on 28 metals, its plasma frequencies missed the measured ones by 13% in the median and were mostly too high, most of all in the magnets Fe and FeSn, at 1.7 and 2.6 times the measured."}, "notes": ["BoltzTraP2 interpolated the bands from 188 irreducible k-points. The sums over the Fermi surface are at 300 K, without spin–orbit coupling. The plasma frequency is Drude's, unscreened. All electrons are taken to have one mean free path λ, which isn't calculated. Correlations that make electrons heavier are left out."], "values": {"plasma_frequency_eV": 2.09, "rms_fermi_velocity_1e5_m_per_s": 3.52, "resistivity_times_mean_free_path_1e-16_ohm_m2": 43.0, "lowest_plasma_frequency_eV": 1.91, "highest_plasma_frequency_eV": 2.25, "resistivity_times_mean_free_path_along_best_axis_1e-16_ohm_m2": 39.7, "resistivity_times_mean_free_path_along_worst_axis_1e-16_ohm_m2": 50.0}, "structure": {"cell": {"a": 6.758, "b": 7.081, "c": 8.055}, "sites": [["Ba", "2a", 0, 0, 0], ["Au", "4j", 0, 0.5, 0.1771], ["In", "2c", 0, 0, 0.5], ["S", "8k", 0.2158, 0.1967, 0.322]], "relaxed_in": "r²SCAN+rVV10", "starting_structure": "a calculated one from the Alexandria database"}, "ground_state": {"method": "r²SCAN+rVV10", "program": "dft", "energy_above_hull_meV_per_atom": 57, "magnetic_order": "none"}, "notes_on_the_results": {"notes": ["The plasma frequency is 2.25 eV along b, 2.09 along a and 1.91 along c, with a root mean square of 2.09. On their own k-mesh, these sums have 0.32 states per eV and atom at the Fermi level.", "The resistivity times λ is 39.7 × 10⁻¹⁶ Ω m² along b, 40.7 along a and 50.0 along c, with a harmonic mean of 43.0."]}, "run_times": {"this_property": ["r²SCAN+rVV10 single point with band energies, 3 runs (8 atoms, 6×6×6 k-mesh): from 10 s (bands at 74 k-points) to 22 s (bands at 188 k-points) on 16 vCPUs (AMD EPYC), summing to 47 s.", "BoltzTraP2, band interpolation and Boltzmann transport, 2 runs (8 atoms, 2 bands): 2 s (74 irreducible k-points) and 2 s (188 irreducible k-points) on 4 vCPUs (AMD EPYC).", "Together these used 13 vCPU-minutes."]}}